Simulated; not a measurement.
{"formula": "Sc5Si3", "space_group": "P6_3/mcm", "property": "electric field gradients and quadrupole couplings", "method": {"name": "r²SCAN", "program": "dft", "known_error": "In our tests on 74 crystals, 83 quadrupole couplings of various elements lay typically 10% from the measured ones, and within 25% four times in five, though small ones can be far off."}, "notes": ["The gradients are for atoms at rest. Vzz is the tensor's principal value of largest size. A coupling is the size of eQVzz/h, for the isotope's tabulated quadrupole moment Q (Stone, IAEA, INDC(NDS)-0833, 2021). A site's number counts its element's sites in the structure's order."], "caution": "Some of these results are doubtful; see the notes after them.", "structure": {"cell": {"a": 7.888, "c": 5.834}, "sites": [["Sc", "4d", "1/3", "2/3", 0], ["Sc", "6g", 0.242, 0, 0.25], ["Si", "6g", 0.6057, 0, 0.25]], "relaxed_in": "r²SCAN", "starting_structure": "a calculated one from the Materials Project"}, "values": {"sites": {"Sc1": {"Vzz_1e21_V_per_m2": -0.5, "asymmetry": 0.0, "Vzz_axis": "along c (towards a neighbouring Sc)", "isotope": "45Sc", "quadrupole_coupling_size_MHz": 2.65, "highest_NQR_line_MHz": 0.568}, "Sc2": {"Vzz_1e21_V_per_m2": -2.54, "asymmetry": 0.63, "Vzz_axis": "at right angles to c (towards a neighbouring Si)", "isotope": "45Sc", "quadrupole_coupling_size_MHz": 13.5, "highest_NQR_line_MHz": 2.77}, "Si": {"Vzz_1e21_V_per_m2": 3.27, "asymmetry": 0.07}}}, "ground_state": {"method": "r²SCAN", "program": "dft", "energy_above_hull_meV_per_atom": 0, "magnetic_order": "none"}, "notes_on_the_results": {"notes": ["At Si, a coarser mesh of k-points may change the gradient by up to a quarter, or by 0.04 × 10²¹ V/m² where it is small.", "The remaining notes are on the crystal's structure and ground state.", "Learned potentials relaxed some other structures of this formula and put them higher, and DFT didn't calculate them, so one may still be lower."]}, "run_times": {"this_property": ["r²SCAN single point with electric field gradients, 2 runs (16 atoms): 9 s (441 k-points) and 11 s (704 k-points) on 16 vCPUs (Intel Xeon)."]}}